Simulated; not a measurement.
{"formula": "Ti5NbRh6", "space_group": "Immm", "property": "orbital make-up of the electronic states", "method": {"name": "r²SCAN, with Löwdin's projections of the states", "program": "our DFT code", "known_error": "In our tests on 61 crystals, our DFT code and VASP agreed within 0.05 eV on a centre and 1 point on a share nine times in ten, but another choice of orbitals often changes a share by 10 to 60% of itself, and typically moves a centre by 0.1 eV, or by 0.3 for an early metal's d and 0.7 for a metal's p."}, "notes": ["Our DFT code projects the states on free atoms' orbitals, made orthogonal by Löwdin's method, and our own script averages over energy, so counts and shares are approximate.", "A shell's centre is the mean energy of the middle 80% of its filled states, over all its element's atoms, and its marks are the means around their 10% and 90% points. Its count includes its share of the bonds, so a formally empty shell has one too.", "Energies are from the Fermi level, and states are counted down to −12 eV, or −17 for Ti 3d and Nb 4d. A shell may have gaps between its marks, so its centre is a mean and needn't be a level. Weight in a distant band can pull a mark far out, and the centre too.", "Densities of states are of both spins, and are converged to about 5%, except beside narrow peaks and in dips. Those at the Fermi level are averaged over about 0.1 eV, so beside a steep edge they take in its tail.", "The rest of the states lies in shells that aren't named, such as most elements' outer s, or in no orbital, as between the atoms. Most metals' empty p shells aren't projected on, so their neighbours' counts and shares take in part of that weight."], "values": {"filled_shells": {"Ti 3d": {"electrons_per_atom": 2.8, "centre_eV": -2.38, "lower_mark_eV": -4.6, "upper_mark_eV": -0.3}, "Nb 4d": {"electrons_per_atom": 4.3, "centre_eV": -2.09, "lower_mark_eV": -4.6, "upper_mark_eV": -0.3}, "Rh 4d": {"electrons_per_atom": 8.3, "centre_eV": -3.21, "lower_mark_eV": -4.7, "upper_mark_eV": -1.6}}, "states_at_the_fermi_level_per_eV_per_atom": 0.51, "mean_states_per_eV_per_atom_in_ranges_from_the_fermi_level": {"−1.5 to 0 eV": 0.71, "−0.3 to 0 eV": 0.81, "0 to 0.3 eV": 0.53, "0 to 1.5 eV": 1.04}, "shares_at_the_fermi_level_percent": {"Ti 3d": 49, "Rh 4d": 23, "Nb 4d": 11, "the rest": 17}, "states_at_the_fermi_level_per_eV_per_atom_of_its_element": {"Ti 3d": 0.6, "Nb 4d": 0.69, "Rh 4d": 0.23}}, "structure": {"cell": {"a": 4.201, "b": 6.953, "c": 12.177}, "sites": [["Ti", "2a", 0, 0, 0], ["Ti", "4i", 0, 0, 0.3573], ["Ti", "4j", 0.5, 0, 0.1861], ["Nb", "2d", 0.5, 0, 0.5], ["Rh", "4h", 0, 0.2884, 0.5], ["Rh", "8l", 0, 0.2245, 0.1683]], "relaxed_in": "r²SCAN", "starting_structure": "a calculated one from the Alexandria database"}, "ground_state": {"method": "r²SCAN", "program": "our DFT code", "energy_above_hull_meV_per_atom": 0, "magnetic_order": "none"}, "notes_on_the_results": {"notes": ["Within 1.5 eV of the Fermi level the density of states, per eV and atom and averaged over about 0.1 eV, is highest (1.76) at +1.30 eV. Within 1.5 eV of the Fermi level it is lowest (0.43) at +0.40 eV."]}, "run_times": {"this_property": ["Our DFT code, r²SCAN single point with density of states (12 atoms, 9×9×9 k-mesh, 17×17×17 k-mesh for the density of states): 94 s on 16 vCPUs (AMD EPYC)."]}}